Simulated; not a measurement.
{"formula": "SrPtSb", "space_group": "P-6m2", "property": "surface energy and work function", "of": {"face": "(0 0 0 1)", "termination": "half a plane of Sr, with PtSb at 2.26 Å beneath it as cut"}, "method": {"name": "r²SCAN+rVV10 on a slab", "program": "dft", "known_error": "In our r²SCAN tests, work functions were 0.2 eV too low on average and up to 0.7 (37 faces of 16 crystals), and five elements' mean surface energies within 21% of measurement; compounds' are untested."}, "notes": ["The surface stress is rough: in our test on one face of a metal, it went from 0.8 to 1.9 N/m with the mesh and the thickness.", "The cut leaves half of one plane on each side, and a face that ends in a whole plane can have very different values.", "The cut breaks 17.0 Sr–Pt (3.45 Å) and 17.0 Sr–Sb (3.45 Å) bonds per nm², for the two new faces together.", "The slab is bare and stoichiometric. A learned potential (PET-OMat) chose its cut and starting positions, from which r²SCAN+rVV10 relaxed it. A reconstruction may have been missed, and no other thickness was tried.", "The values leave out spin–orbit coupling.", "The remaining notes are on the crystal's structure and ground state.", "A real form can lie above another if it is made at high pressure or temperature. DFT can also misrank two forms, as r²SCAN puts rutile above anatase, and hcp Co above bcc."], "structure": {"cell": {"a": 4.514, "c": 4.512}, "sites": [["Sr", "1a", 0, 0, 0], ["Pt", "1d", "1/3", "2/3", 0.5], ["Sb", "1f", "2/3", "1/3", 0.5]], "relaxed_in": "r²SCAN+rVV10", "starting_structure": "a calculated one from the Materials Project", "slab": {"atoms": 18, "thickness_A": 13.5, "surface_cell": {"a": 4.51, "b": 7.82, "gamma": 90.0}}}, "values": {"surface_energy_J_per_m2": 1.09, "work_function_eV": 1.82, "tensile_surface_stress_averaged_over_directions_N_per_m": -0.1, "outer_atoms_move_out_from_slab_middle_A": {"Sr": -0.47}}, "ground_state": {"method": "r²SCAN+rVV10", "program": "dft", "energy_above_hull_meV_per_atom": 6, "magnetic_order": "none"}, "notes_on_the_results": {"notes": ["Another cut of this face gives 1.19 J/m², as the mean of its two sides.", "The remaining notes are on the crystal's structure and ground state.", "The crystal lies 6 meV per atom above another structure of this formula, one from Alexandria in space group I4_1md."]}, "run_times": {"this_property": ["The learned potential PET-OMat, first guess at the structure, which DFT may not use (3 atoms): 14 s on 4 vCPUs (Intel Xeon).", "The learned potential PET-OMat, screening and relaxations of candidate slabs, 3 runs (at most 112 atoms): from 22 s (1 face) to 1.8 min (12 faces) on 16 vCPUs (Intel Xeon), summing to 2.7 min.", "r²SCAN+rVV10 relaxation in a fixed cell, 5 runs (cell with vacuum): from 15 s (9 atoms, 64 k-points, 5 steps) to 55 s (18 atoms, 40 k-points, 6 steps) on 16 vCPUs (AMD EPYC), summing to 3.4 min.", "r²SCAN+rVV10 single point, 5 runs: from 20 s (6 atoms, 1,260 k-points) to 52 s (24 atoms, 72 k-points, cell with vacuum) on 16 vCPUs (AMD EPYC), summing to 3.4 min.", "r²SCAN+rVV10 single point, 4 runs: from 12 s (3 atoms, 2,160 k-points) to 78 s (3 atoms, 3,168 k-points) on 4 vCPUs (AMD EPYC), summing to 2.9 min.", "Together these used 2.7 vCPU-hours.", "These runs were for 5 cuts of its faces together."]}}